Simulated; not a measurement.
{"formula": "Pd9Pt2Zn", "space_group": "P4/mmm", "property": "magnetocrystalline anisotropy and orbital moments", "method": {"name": "r²SCAN with spin–orbit coupling, in the projected form, by second variation, summed by tetrahedra, without the spins' canting", "program": "dft", "known_error": "On 20 ferromagnetic metals in our tests, given their measured structures and orders, it had the measured easy direction for 16 and the anisotropy constant within a factor of two for 10, but another order can reverse its sign. r²SCAN has no unique form for spins that can tilt. On 60 random magnets with small cells, in the DFT code but with smearing, older PAW data and coarser k-meshes, the spin–orbit part in its multicollinear form, which we trust less, differed from the projected form's by a median of 21%, and had the other sign for 6."}, "notes": ["The anisotropy is for 0 K, and includes the dipolar energy. We haven't tested the orbital moments against measurements.", "An element's sites are numbered as they come in the structure."], "caution": "Some of these results are doubtful; see the notes after them.", "structure": {"cell": {"a": 3.891, "c": 11.769}, "sites": [["Pd", "1a", 0, 0, 0], ["Pd", "2e", 0, 0.5, 0.5], ["Pd", "2g", 0, 0, 0.3301], ["Pd", "4i", 0, 0.5, 0.1623], ["Pt", "2h", 0.5, 0.5, 0.3334], ["Zn", "1c", 0.5, 0.5, 0]], "relaxed_in": "r²SCAN", "starting_structure": "a calculated one from the Alexandria database"}, "values": {"anisotropy_constant_MJ_per_m3": 0.085, "anisotropy_energy_meV_per_magnetic_atom": 0.0086, "easy_axis": "c", "direction_is_clear_of_the_k_point_error": false, "spin_magnetisation_T": 0.2, "orbital_moments_μB": {"spins along c": {"Pd1": 0.015, "Pd2": 0.033, "Pd3": 0.006, "Pd4": 0.022, "Pt": 0.119}, "spins along a": {"Pd1": 0.024, "Pd2": 0.004, "Pd3": 0.015, "Pd4": 0.014, "Pt": 0.165}}}, "ground_state": {"method": "r²SCAN", "program": "dft", "energy_above_hull_meV_per_atom": 13, "magnetic_order": "ferromagnetic", "kind_of_order_is_decided_in_this_method": false}, "notes_on_the_results": {"notes": ["Spin–orbit coupling is added to the collinear state by second variation. In r²SCAN the spin moments within atomic spheres are Pd1 0.22, Pd2 0.41, Pd3 0.25, Pd4 0.24, Pt 0.37 μB. The magnetic atoms are taken to be those of Pd1, Pd2, Pd3, Pd4 and Pt.", "The easy axis comes out as c. Spins at right angles to it, along a, cost 0.0086 meV per magnetic atom more, so K = 0.085 MJ/m³, to within about 0.153 from the k-points and how they are summed. K is too near its error, so which direction is easier isn't settled.", "In meV per magnetic atom, the energy along a less that along c is made of −0.0221 from spin–orbit coupling in second variation with smearing, +0.0308 from removing the smearing and −0.0001 from the dipolar fields between the atoms (without a sample's shape). Half the change in each element's spin–orbit energy is Pd −0.0627, Pt +0.1225, Zn +0.0003. That splits what two elements cause together equally between them, and would add up to the first part if second order were exact. Here the shares add up to +0.0601, which is far from it, so they are at best a rough guide to which element causes the anisotropy.", "Orbital moments are means over a site's atoms, projected on orthogonalised (Löwdin) atomic orbitals, in second variation, and positive where parallel to the atom's spin.", "The anisotropy field 2|K|/M would be 1.07 T and the hardness 1.64, but no field, magnetic hardness or energy product is given as a value, since K's sign isn't settled.", "The elements' parts add up to far more than the first part, as second order isn't enough, so second variation may be far off a self-consistent result.", "The dipolar part is summed over the spin density of the run without spin–orbit coupling. It leaves out each atom's field on itself, taking an atom to be all the points that lie nearest to it.", "In its projected form, r²SCAN sees the spin density only along the direction that is being tested, so a tilt of the spins away from that direction has no exchange field. Symmetry lets the spins cant when they lie along some of these directions. The projected form leaves out the energy of that canting, which can exceed the whole anisotropy, and reverse its sign.", "By the DFT code's own check, second variation's spin–orbit part may be off even in sign, through terms of higher order in the coupling or too coarse a k-mesh.", "The finest k-mesh has 5,400 points. The directions' energies are summed on it by tetrahedra, which have no smearing but converge more slowly with the k-mesh. The density, the spin and orbital moments and the elements' shares have a Gaussian smearing of 0.1 eV. The PAW data and the cutoff, of 627 eV, are the defaults of the DFT code.", "The remaining notes are on the crystal's structure and ground state.", "The magnetic order is undecided, since the lowest states are too close to rank with confidence. DFT often gives a metal weak moments that the real one lacks, so this one's may not be real.", "Spin–orbit coupling takes the ground state's largest spin moment from 0.42 to 0.18 μB."]}, "run_times": {"this_property": ["r²SCAN single point (12 atoms, 200 k-points, spin-polarised): 44 s on 4 vCPUs (Intel Xeon).", "NumPy and SciPy, dipolar sum over the spin density: 9 s on 4 vCPUs (Intel Xeon).", "r²SCAN single point with force-theorem magnetic anisotropy, continued from the converged state, 2 runs (12 atoms, 200 k-points, spin-polarised): 5.0 min (1,600-point k-mesh for the non-self-consistent bands) and 9.3 min (5,400-point k-mesh for the non-self-consistent bands) on 4 vCPUs (Intel Xeon).", "Together these used 60 vCPU-minutes."]}}